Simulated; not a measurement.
{"formula": "Ba4SbAsO", "space_group": "Cmcm", "property": "spin–orbit splittings at the band edges", "method": {"name": "r²SCAN with spin–orbit coupling", "program": "dft", "known_error": "In our tests on 11 semiconductors with no atom heavier than tellurium, r²SCAN's split-off energies were typically 5% under the measured ones (in Carrier and Wei, arXiv:cond-mat/0403409), while its gaps are usually too narrow, and its spin splittings have had only one test against measurement (Sakano et al., arXiv:1205.3005)."}, "notes": ["The bands, and so the gap, were made self-consistent with spin–orbit coupling, with no atom moved.", "The crystal has an inversion, which with time reversal keeps every level twofold, so no band's spins are split.", "Coordinates of k are in the reciprocal axes of the conventional cell.", "The remaining notes are on the crystal's structure and ground state.", "Without spin–orbit coupling, a narrow gap in r²SCAN+rVV10 of a compound of Sb, Te, Hg or Tl can be too wide as well as too narrow.", "With spin–orbit coupling a gap in r²SCAN+rVV10 is usually too narrow, so it needn't be nearer the real one than the gap without."], "structure": {"cell": {"a": 7.315, "b": 17.882, "c": 7.348}, "sites": [["Ba", "4c", 0, 0.0669, 0.25], ["Ba", "4c", 0, 0.4161, 0.25], ["Ba", "8d", 0.25, 0.25, 0], ["Sb", "4c", 0, 0.6104, 0.25], ["As", "4c", 0, 0.8834, 0.25], ["O", "4c", 0, 0.2621, 0.25]], "relaxed_in": "r²SCAN+rVV10", "starting_structure": "a calculated one from the Alexandria database"}, "values": {"r²SCAN_gap_without_the_coupling_eV": 0.95, "r²SCAN_gap_with_the_coupling_eV": 0.82, "valence_top_at": "zone-boundary point k = (0, 1, 0)", "conduction_bottom_at": "zone-boundary point k = (0, 1, 0)", "valence_spin_splitting_meV": 0, "valence_spin_splitting_coefficient_α_eV_Å": 0, "conduction_spin_splitting_meV": 0, "conduction_spin_splitting_coefficient_α_eV_Å": 0}, "ground_state": {"method": "r²SCAN+rVV10", "program": "dft", "energy_above_hull_meV_per_atom": 14, "magnetic_order": "none"}, "notes_on_the_results": {"notes": ["Without the coupling, neither edge is a threefold level that lies clear of the other bands, so no split-off energy is given.", "The remaining notes are on the crystal's structure and ground state.", "The crystal lies 14 meV per atom above another structure of this formula, one from OQMD in space group I4mm."]}, "run_times": {"this_property": ["r²SCAN single point, 2 runs (14 atoms): 15 s (24 k-points) and 25 s (90 k-points) on 4 vCPUs (AMD EPYC).", "r²SCAN single point with band energies (14 atoms, 24 k-points, bands at 48 k-points): 11 s on 16 vCPUs (AMD EPYC).", "r²SCAN single point with band energies (14 atoms, 24 k-points, bands at 4 k-points): 15 s on 4 vCPUs (AMD EPYC).", "r²SCAN+SOC single point with band energies (14 atoms, 24 k-points, with a search for the band edges over many further k-points): 28 s on 16 vCPUs (AMD EPYC).", "Together these used 14 vCPU-minutes."]}}